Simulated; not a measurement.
{"formula": "RbMnO2", "space_group": "P-1", "property": "electric field gradients and quadrupole couplings", "method": {"name": "r²SCAN+U (U = 1.7 eV on Mn)", "program": "dft", "known_error": "In our tests on 74 crystals, none a known magnet or with a U, 83 quadrupole couplings lay typically 10% from the measured ones, but small ones can be far off, and in four salts with nearly degenerate d orbitals Fe's Mössbauer splittings were mostly 1.6 to 3 times too large."}, "notes": ["The gradients are for atoms at rest. Vzz is the tensor's principal value of largest size. A coupling is the size of eQVzz/h, for the isotope's tabulated quadrupole moment Q (Stone, IAEA, INDC(NDS)-0833, 2021). A site's number counts its element's sites in the structure's order.", "The gradients are those of the magnetic state, whose order, uneven filling of the orbitals or slight distortion can give a site a gradient or an asymmetry that the structure's symmetry forbids. Where it makes a site's atoms differ, the largest is given. An NQR line leaves out the hyperfine field of that order, which would split it.", "The remaining notes are on the crystal's structure and ground state.", "In our tests on oxides, the gap in r²SCAN with a U missed measured ones by 0.5 eV on average, and was about as often too wide as too narrow.", "r²SCAN+U can choose the wrong magnetic order, or give one to a crystal that really has none."], "caution": "Some of these results are doubtful; see the notes after them.", "values": {"sites": {"Rb1": {"Vzz_1e21_V_per_m2": -13.3, "asymmetry": 0.26, "isotope": "87Rb", "quadrupole_coupling_size_MHz": 43.0, "highest_NQR_line_MHz": 21.8}, "Rb2": {"Vzz_1e21_V_per_m2": 4.69, "asymmetry": 0.4, "isotope": "87Rb", "quadrupole_coupling_size_MHz": 15.2, "highest_NQR_line_MHz": 7.77}, "Rb3": {"Vzz_1e21_V_per_m2": -5.68, "asymmetry": 0.81, "isotope": "87Rb", "quadrupole_coupling_size_MHz": 18.3, "highest_NQR_line_MHz": 10.1}, "Mn1": {"Vzz_1e21_V_per_m2": 4.12, "asymmetry": 0.75, "Vzz_axis": "at 90° to its shortest bond (to O)", "isotope": "55Mn", "quadrupole_coupling_size_MHz": 32.9, "highest_NQR_line_MHz": 9.07}, "Mn2": {"Vzz_1e21_V_per_m2": 4.78, "asymmetry": 0.75, "Vzz_axis": "at 88° to its shortest bond (to O)", "isotope": "55Mn", "quadrupole_coupling_size_MHz": 38.1, "highest_NQR_line_MHz": 10.5}, "Mn3": {"Vzz_1e21_V_per_m2": 6.44, "asymmetry": 0.5, "Vzz_axis": "at 90° to its shortest bond (to O)", "isotope": "55Mn", "quadrupole_coupling_size_MHz": 51.4, "highest_NQR_line_MHz": 14.8}, "O1": {"Vzz_1e21_V_per_m2": -3.96, "asymmetry": 0.62, "isotope": "17O", "quadrupole_coupling_size_MHz": 2.45, "highest_NQR_line_MHz": 0.69}, "O2": {"Vzz_1e21_V_per_m2": -3.16, "asymmetry": 0.86, "isotope": "17O", "quadrupole_coupling_size_MHz": 1.96, "highest_NQR_line_MHz": 0.529}, "O3": {"Vzz_1e21_V_per_m2": -2.81, "asymmetry": 0.85, "isotope": "17O", "quadrupole_coupling_size_MHz": 1.74, "highest_NQR_line_MHz": 0.471}, "O4": {"Vzz_1e21_V_per_m2": -1.75, "asymmetry": 0.77, "isotope": "17O", "quadrupole_coupling_size_MHz": 1.08, "highest_NQR_line_MHz": 0.297}, "O5": {"Vzz_1e21_V_per_m2": -1.82, "asymmetry": 0.73, "isotope": "17O", "quadrupole_coupling_size_MHz": 1.13, "highest_NQR_line_MHz": 0.311}, "O6": {"Vzz_1e21_V_per_m2": 1.15, "asymmetry": 0.17, "isotope": "17O", "quadrupole_coupling_size_MHz": 0.71, "highest_NQR_line_MHz": 0.212}}}, "structure": {"cell": {"a": 6.564, "b": 7.725, "c": 8.498, "alpha": 77.54, "beta": 88.49, "gamma": 78.83}, "sites": [["Rb", "2i", 0.0191, 0.457, 0.2673], ["Rb", "2i", 0.1535, 0.1113, 0.6185], ["Rb", "2i", 0.1724, 0.1291, 0.0288], ["Mn", "2i", 0.4016, 0.6729, 0.0487], ["Mn", "2i", 0.404, 0.6764, 0.3816], ["Mn", "2i", 0.4156, 0.6777, 0.7144], ["O", "2i", 0.2128, 0.763, 0.2007], ["O", "2i", 0.2277, 0.7686, 0.5365], ["O", "2i", 0.2284, 0.7772, 0.8626], ["O", "2i", 0.3888, 0.3807, 0.4464], ["O", "2i", 0.3897, 0.382, 0.1075], ["O", "2i", 0.3968, 0.3734, 0.7794]], "relaxed_in": "r²SCAN+U (U = 1.7 eV on Mn)", "starting_structure": "a calculated one from the Materials Project"}, "ground_state": {"method": "r²SCAN+U", "program": "dft", "energy_above_hull_meV_per_atom": 0, "magnetic_order": "antiferromagnetic"}, "notes_on_the_results": {"notes": ["By Löwdin's projections, Mn1's d orbitals hold 5.10 electrons, and dxy + dx²−y² − (dxz + dyz)/2 − dz² is −0.31, with z along the axis of Vzz; Mn2's d orbitals hold 5.09 electrons, and dxy + dx²−y² − (dxz + dyz)/2 − dz² is −0.31, with z along the axis of Vzz; Mn3's d orbitals hold 5.11 electrons, and dxy + dx²−y² − (dxz + dyz)/2 − dz² is −0.30, with z along the axis of Vzz. These counts move charge from anions to cations, so they compare only between sites with like neighbours, and to about 0.03 electron. A positive imbalance makes Vzz more positive, but uneven p orbitals, which aren't counted, often outweigh it.", "Where the asymmetry is near 1, Vzz's sign and axis say little.", "The remaining notes are on the crystal's structure and ground state.", "The electrons with a U may settle in several states, and this is the lowest that a search found in this cell."]}, "run_times": {"this_property": ["r²SCAN+U single point with electric field gradients (48 atoms, 48 k-points, spin-polarised): 83 s on 16 vCPUs (AMD EPYC).", "r²SCAN+U single point (48 atoms, 48 k-points, spin-polarised): 2.9 min on 16 vCPUs (AMD EPYC).", "Together these used 68 vCPU-minutes."]}}